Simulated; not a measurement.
{"formula": "HfTi3Bi3", "space_group": "R-3", "property": "relaxed structure and formation energy", "method": {"name": "r²SCAN", "program": "dft", "known_error": "On compounds other than oxides and halides in our tests, it missed measured formation enthalpies by 0.06 eV per atom and volumes by 1.6% on average. Its competing phases and elements may have used any of our builds. Put on one zero, their energies agreed within 0.13 meV per atom in nine of ten, but about one magnetic run in fifty ended in another state."}, "notes": ["A learned potential took the relaxation's first steps, and DFT finished it. No distortion of lower symmetry was looked for, except any that an order of spins or orbitals brings, so the crystal may be unstable against one.", "The values with spin–orbit coupling rest on a further run, with no atom moved and the spins started along c. All the others leave it out. In our tests on four compounds of Pb, formation energies lay 0.12 eV per atom below measured enthalpies on average without the coupling, and 0.03 below with it.", "The hull is built from a list of measured and predicted phases of these elements, in the same method. Most of those were relaxed by a learned potential and then loosely by DFT, which in a few left the potential's cell as it was.", "In our tests the cohesive energies of 22 transition metals missed by 0.4 eV per atom on average, and a compound carries its elements' errors in proportion.", "Without spin–orbit coupling, which lowers free atoms of Tl, Pb, Bi and Po, the cohesive energy is too high.", "The states at the Fermi level are averaged over about 0.1 eV.", "The formation energy is relative to hcp Hf, ω-Ti (lower in r²SCAN than its usual form) and rhombohedral Bi.", "Our list of phases has no other structure of this formula, so none was compared.", "r²SCAN can give a metal moments that are too large, or that the real one lacks, and can choose the wrong order."], "structure": {"cell": {"a": 8, "c": 18.325}, "sites": [["Hf", "6c", 0, 0, 0.1622], ["Ti", "18f", 0.0036, 0.2394, 0.5561], ["Bi", "18f", 0.0097, 0.4047, 0.4042]], "relaxed_in": "r²SCAN", "before_relaxation": {"source": "a calculated one from the Alexandria database", "space_group": "R-3", "cell": {"a": 8.016, "c": 18.305}, "sites": [["Hf", "6c", 0, 0, 0.1615], ["Ti", "18f", 0.0037, 0.2382, 0.556], ["Bi", "18f", 0.0109, 0.4062, 0.4026]]}}, "values": {"formation_energy_eV_per_atom": -0.186, "energy_above_hull_meV_per_atom": 68, "cohesive_energy_eV_per_atom": 4.08, "band_gap_eV": 0.0, "states_at_fermi_level_per_eV_per_atom": 0.44, "unenhanced_sommerfeld_coefficient_mJ_per_K2_per_mol_of_atoms": 1.05, "density_g_per_cm3": 9.31, "volume_Å3_per_atom": 24.18, "magnetic_order": "ferromagnetic", "kind_of_order_is_decided_in_this_method": true, "net_moment_μB_per_formula_unit": 3.27, "formation_energy_with_spin_orbit_eV_per_atom": -0.155, "band_gap_with_spin_orbit_eV": 0.0, "states_at_fermi_level_with_spin_orbit_per_eV_per_atom": 0.43, "dimensions_of_bonding": 3, "is_polar": false, "nearest_neighbours_Å": {"Ti–Ti": 2.8, "Ti–Bi": 2.87, "Hf–Bi": 3.01}, "neighbours": {"Hf": "6 Bi at 3.01 Å and 6 Ti (3 at 3.24 and 3 at 3.33 Å)", "Ti": "4 Ti (2 at 2.80 and 2 at 3.29 Å), 5 Bi at 2.87 to 3.38 Å and 2 Hf at 3.24 and 3.33 Å", "Bi": "5 Ti at 2.87 to 3.38 Å and 2 Hf at 3.01 Å"}, "shortest_distances_of_other_pairs_Å": {"Bi–Bi": 3.61}, "lowest_mixture_of_other_formulas": [{"formula": "Ti5Bi4", "space_group": "I4/m", "share_of_atoms": 0.429, "formation_energy_eV_per_atom": -0.259, "structure_is_from": "Alexandria"}, {"formula": "HfBi", "space_group": "Cmcm", "share_of_atoms": 0.286, "formation_energy_eV_per_atom": -0.25, "structure_is_from": "the Materials Project"}, {"formula": "Ti2Bi", "space_group": "I4/mmm", "share_of_atoms": 0.286, "formation_energy_eV_per_atom": -0.248, "structure_is_from": "the Materials Project"}], "energy_above_that_mixture_meV_per_atom": 68}, "notes_on_the_results": {"notes": ["The strongest bonds, judged by their lengths, form a three-dimensional network, which would be layers without the Ti–Bi bonds of 3.38 Å or more."]}, "run_times": {"relaxation_and_ground_state": ["The learned potential PET-MAD, first guess at the structure, which DFT may not use (14 atoms): 16 s on 4 vCPUs (AMD EPYC).", "r²SCAN single point, 2 runs (14 atoms): 11 s (3×3×3 k-mesh, spin-polarised) and 11 s (5×5×5 k-mesh, light settings) on 4 vCPUs (Intel Xeon).", "r²SCAN single point, 18 runs (spin-polarised): from 9 s (14 atoms, 162 k-points, light settings) to 3.4 min (28 atoms, 108 k-points, light settings) on 16 vCPUs (Intel Xeon), summing to 20 min.", "r²SCAN relaxation (14 atoms, 5×5×5 k-mesh, spin-polarised, 6 steps): 53 s on 16 vCPUs (Intel Xeon).", "r²SCAN single point with band energies (14 atoms, 400 k-points, bands at 135 k-points, spin-polarised): 73 s on 16 vCPUs (Intel Xeon).", "r²SCAN single point with density of states (14 atoms, 4×4×4 k-mesh, 8×8×8 k-mesh for the density of states, spin-polarised): 24 s on 16 vCPUs (Intel Xeon).", "r²SCAN+SOC single point with density of states (14 atoms, 4×4×4 k-mesh, 8×8×8 k-mesh for the density of states): 73 s on 16 vCPUs (Intel Xeon).", "Together these used 6.4 vCPU-hours."]}}